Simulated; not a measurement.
{"formula": "Cs2BaNp2S7", "space_group": "I4/mmm", "property": "refractive index and optical absorption", "method": {"name": "r²SCAN+rVV10 by independent particles, moved to HSE06's gap, without excitons, local fields, phonons or spin–orbit coupling", "program": "dft", "known_error": "In our test on PbTe, whose gap spin–orbit coupling nearly closes, this method falsely made it a solar cell of 28% efficiency."}, "notes": ["In a magnet one shift for all transitions is crude, and those within an ion's own shell, which colour many such crystals, are missing. Its magnetic order, with its orbitals, has less symmetry than the given structure, and so adds to any difference between polarisations. Domains, or warmth, would average that part out. With Np, spin–orbit coupling could lower the edge by anything from almost nothing to about 1.2 eV, and no value from this spectrum is corrected for that. If p, d or f levels of Np form a band edge, spin–orbit coupling mixes them, which can brighten a weak or forbidden transition, though not one that parity forbids, and can shrink the spread between polarisations. r²SCAN+rVV10 misplaces the f levels of Np, so the transitions from or to them are unreliable.", "Spin–orbit coupling, which is left out, splits a partly filled f shell, and may change the gap and this spectrum markedly.", "The onsets share the error of HSE06's gap. We have no test on such magnets, and in our tests on four magnetic dioxides of actinides HSE06 missed the measured gap by 0.3 eV on average.", "The remaining notes are on the crystal's structure and ground state.", "A partly filled 5f shell has several states in r²SCAN, and a calculation can end in one that is up to 0.1 eV per atom above the lowest, with another gap and another ranking of the magnetic orders.", "The ground state's moments on neptunium are the spins alone, without the orbital moments that spin–orbit coupling brings. The real moments on neptunium, and their order, may be quite different, or they may vanish.", "r²SCAN puts the filled 5f levels of neptunium too high and the empty ones too low, so the real gap may be much wider than r²SCAN's.", "With spin–orbit coupling a gap in r²SCAN+rVV10 is usually too narrow, so it needn't be nearer the real one than the gap without.", "r²SCAN+rVV10 can choose the wrong magnetic order, or give one to a crystal that really has none."], "caution": "Some of these results are doubtful; see the notes after them.", "values": {"refractive_index_at_long_wavelengths": 2.71, "electronic_permittivity": 7.34, "refractive_index_at_589_nm": 2.58, "refractive_index_at_589_nm_by_polarisation": {"across c": 2.35, "along c": 2.98}, "birefringence_at_long_wavelengths": 0.173, "birefringence_at_589_nm": 0.726, "abbe_number": null, "onset_of_direct_absorption_at_1_per_μm_eV": 1.27, "onset_above_band_gap_eV": 0.0, "onset_of_direct_absorption_at_10_per_μm_eV": 1.42, "direct_absorption_at_589_nm_per_μm": 14, "efficiency_of_an_ideal_solar_cell_0.5_μm_thick_by_direct_absorption_percent": 32.8}, "structure": {"cell": {"a": 5.23, "c": 27.024}, "sites": [["Cs", "4e", 0, 0, 0.1836], ["Ba", "2a", 0, 0, 0], ["Np", "4e", 0, 0, 0.4052], ["S", "2b", 0, 0, 0.5], ["S", "4e", 0, 0, 0.3148], ["S", "8g", 0, 0.5, 0.0854]], "relaxed_in": "r²SCAN+rVV10", "starting_structure": "a calculated one from the Alexandria database"}, "ground_state": {"method": "r²SCAN+rVV10", "program": "dft", "energy_above_hull_meV_per_atom": 70, "magnetic_order": "antiferromagnetic"}, "notes_on_the_results": {"notes": ["Spin–orbit coupling takes much of r²SCAN+rVV10's gap, so this spectrum, which lacks it, may be far from the real one.", "Every transition is moved up by 0.55 eV, which makes the least direct gap 1.27 eV, as in HSE06. That is also its band gap.", "The transition across r²SCAN+rVV10's least direct gap is forbidden or nearly so: its Kane energy 2|p|²/m is under 0.01 eV. No transition at that point up to 3.0 eV higher has a mean Kane energy of 1 eV.", "Some polarisation reaches 1 per μm at 1.27 eV, and at 1.39 eV all of them do, a spread of 0.12 eV. By axis, it is first reached at 1.27 eV across c and 1.39 eV along c.", "Up to 8 eV, the mean ε₂, smoothed by 0.1 eV, has peaks of 4.6 at 1.7 eV, 5.3 at 2.9 eV, 4.8 at 4.7 eV and 4.9 at 6.2 eV.", "Light of 589 nm lies above the direct gap, so the index there is the real part of a complex one, which we haven't tested and which can change fast with the wavelength. The mean index rises by 0.0372 from 656 to 486 nm, for an Abbe number of 42.6, which doesn't count, since the crystal absorbs at or near those wavelengths.", "Sunlight (AM1.5G) offers 36.8 mA/cm² above the band gap of 1.27 eV, of which a film 500 nm thick on a mirror, with no reflection at its front, absorbs 36.6. With only the radiative loss of a perfect absorber with that gap, a film's efficiency would be 32.8%.", "The order of its spins splits polarisations that the given structure makes alike, so the spread of the onsets is unsure, and the birefringence may owe something to that order.", "The remaining notes are on the crystal's structure and ground state.", "In its magnetic order, a distortion strains the crystal by up to 0.5% and shifts atoms by up to 0.02 Å, which is averaged out in the structure that is given."]}, "run_times": {"this_property": ["HSE06 single point with band energies, 2 runs (24 atoms, 10 k-points, bands at 7 k-points, spin-polarised): 13 to 16 min each on 32 vCPUs (AMD EPYC).", "PBEsol+U single point, 2 runs (24 atoms, 6 k-points, spin-polarised): 18 s to 2.0 min each on 4 vCPUs.", "PBEsol+U single point (24 atoms, 6 k-points, spin-polarised): 90 s on 16 vCPUs (AMD EPYC).", "PBEsol+U search for the lowest filling of the orbitals (24 atoms, 6 k-points, spin-polarised, light settings): 4.5 min on 4 vCPUs (AMD EPYC).", "r²SCAN+rVV10 single point with independent-particle optics, 2 runs (24 atoms, 60 k-points, spin-polarised): 1.8 min (1 k-point for the optics, 97 empty bands) and 2.1 h (187 empty bands, k·p interpolation between the k-points) on 16 vCPUs (AMD EPYC).", "Together these used 50 vCPU-hours."]}}